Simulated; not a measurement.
{"formula": "Ca3Ga3TaSi2O14", "space_group": "P321", "property": "relaxed structure and ground state", "method": {"name": "MS2", "program": "VASP 6.6.1", "in_general": "The crystal is relaxed with density functional theory in VASP, a plane-wave PAW code, using MS2, a meta-GGA functional, with spin. DFT starts from a learned potential's guess (PET-MAD or PET-OMat) where that lies near the starting structure, and from the starting structure too where the guess goes far. A few collinear magnetic orders are tried wherever a moment survives, and the relaxation keeps the starting symmetry unless such an order lowers it. All this is at 0 K, for perfectly ordered crystals, without zero-point energy, spin–orbit coupling, a Hubbard U or long-range dispersion forces. VASP gives the energies, forces and stresses, and our own optimiser moves the atoms and the cell, with the stress corrected for the finite cutoff. In our tests, runs on one structure settled in states up to 0.17 eV per atom apart, and volumes were up to 8% too small."}, "structure": {"cell": {"a": 8.099, "c": 4.987}, "sites": [["Ca", "3e", 0.4245, 0, 0], ["Ga", "3f", 0.7463, 0, 0.5], ["Ta", "1a", 0, 0, 0], ["Si", "2d", "1/3", "2/3", 0.5501], ["O", "2d", "1/3", "2/3", 0.2298], ["O", "6g", 0.0828, 0.2251, 0.2355], ["O", "6g", 0.1557, 0.6794, 0.6909]], "relaxed_in": "MS2", "starting_structure": "a measured one from the Crystallography Open Database", "before_relaxation": {"space_group": "P321", "cell": {"a": 8.108, "c": 4.985}, "sites": [["Ca", "3e", 0.4241, 0, 0], ["Ga", "3f", 0.7457, 0, 0.5], ["Ta", "1a", 0, 0, 0], ["Si", "2d", "1/3", "2/3", 0.5502], ["O", "2d", "1/3", "2/3", 0.2305], ["O", "6g", 0.0849, 0.225, 0.2367], ["O", "6g", 0.1572, 0.6806, 0.6871]]}}, "values": {"volume_Å3_per_atom": 12.32, "density_g_per_cm3": 4.63, "formation_energy_eV_per_atom": -2.71, "band_gap_eV": 4.36, "least_direct_gap_eV": 4.45, "magnetic_order": "none"}, "measured": ["Measured at an unlisted temperature: a = 8.108 Å and c = 4.985 Å (Zeitschrift für Kristallographie - New Crystal Structures 218, 389, 2003; COD 8100499). The relaxed volume is 0.2% smaller. In the measured cell, the relaxed fractional coordinates put every atom within 0.03 Å of its measured place."], "notes_on_the_results": {"notes": ["Relaxed Ca₃Ga₃TaSi₂O₁₄: space group P321, 23 atoms in the primitive cell, 12.32 Å³ per atom, 4.63 g/cm³", "Neighbours: Ca has 8 O (4 at 2.35 to 2.37 and 4 at 2.67 to 2.86 Å). Ga has 4 O (2 at 1.84 and 2 at 1.86 Å) [GaO₄ tetrahedron, angles 102 to 128°]. Ta has 6 O at 1.98 Å [TaO₆ octahedron, angles 83 to 102°]. Si has 4 O (1 at 1.60 and 3 at 1.65 Å) [SiO₄ tetrahedron, angles 103 to 115°]. O1 has 1 Si at 1.60 Å and 3 Ca at 2.67 Å. O2 has 1 Ga at 1.84 Å, 1 Ta at 1.98 Å (Ga–O–Ta 115°) and 1 Ca at 2.35 Å. O3 has 1 Si at 1.65 Å, 1 Ga at 1.86 Å (Si–O–Ga 123°) and 2 Ca at 2.37 and 2.86 Å. The shortest Ga–Si distance is 3.08 Å, Ga–Ta 3.23 Å, Ca–Si 3.30 Å, Ca–Ta 3.44 Å, Ga–Ga 3.56 Å and Ca–Ga 3.61 Å.", "Formation energy: −2.710 eV per atom, from fcc Ca (space group Fm-3m), α-Ga (space group Cmce), bcc Ta (space group Im-3m), Si (space group Fd-3m) and O₂ molecules.", "Magnetism: no moments survive from a start with parallel spins.", "Band gap (MS2): 4.36 eV, indirect, from a point near k = (0, 0, 0.33) to Γ. The least direct gap is 4.45 eV, at a point near k = (0.04, 0.04, 0). Here k is in the reciprocal axes of the conventional cell."]}, "run_times": {"this_calculation": ["The learned potential PET-MAD, first guess at the structure, which DFT may not use (23 atoms): 10 s on 4 vCPUs (AMD EPYC).", "VASP, MS2 single point (23 atoms, 36 k-points, spin-polarised, light settings): 47 min on 4 vCPUs (AMD EPYC).", "VASP, MS2 single point (23 atoms, 72 k-points): 4.8 min on 16 vCPUs (AMD EPYC).", "The learned potential PET-OMat, finite-difference Hessian to precondition DFT's relaxation (23 atoms): 13 s on 4 vCPUs (AMD EPYC).", "VASP, MS2 relaxation (23 atoms, 36 k-points, 3 steps): 10 min on 16 vCPUs (AMD EPYC).", "VASP, MS2 single point with band energies (23 atoms, 36 k-points, bands at 64 k-points): 14 min on 16 vCPUs (Intel Xeon).", "Together these used 11 vCPU-hours."]}}